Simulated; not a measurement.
{"property": "capture of carriers at a defect's level", "host": "crystalline InGaZnO₄, with Ga and Zn ordered in rows", "formula": "InGaZnO4", "space_group": "P2/m", "defect": "N on a site of O next to N on a site of O", "symbol": "N_O–N_O", "level": "(+3/+2)", "lies_on": "site 1 of O's 4 kinds (2 Ga and 2 Zn at a mean 1.99 Å in the crystal) and site 2 of O's 4 kinds (1 Ga and 3 In at a mean 2.15 Å in the crystal)", "series": ["Capture at the levels of N_O–N_O in crystalline InGaZnO₄, with Ga and Zn ordered in rows", "Capture at the (+3/+2) level of N_O in crystalline InGaZnO₄, with Ga and Zn ordered in rows, alone and with a neighbouring defect"], "method": "Every value is calculated by DFT, and not measured, in our plane-wave PAW DFT code. Each is under its method's name: the screened hybrid HSE06; DD-r²SCAN, which is r²SCAN with a share of 1/ε∞ = 0.247 of unscreened exact exchange; the middle-range hybrid HISS; or plain r²SCAN, whose gap is too narrow. The cell has 168 sites, on r²SCAN's lattice, with one mean-value k-point and smooth cutoffs centred on 510 eV (HSE06 and HISS) and 540 eV (DD-r²SCAN and r²SCAN). Each charge's start came from a search of many sites, shapes and spins in r²SCAN and HSE06, on an earlier build. HSE06 relaxed those starts. To find two states that a downhill path joins, one charge's structure is then given the other charge and relaxed. Each method relaxed both states at those spins, and followed each along the line through the minima, with closed shells kept unpolarised. Lower electronic states were searched for at both minima's structures, and not at the other points. The points take a looser SCF tolerance than the default, which moved a test's energy by under 0.2 meV. Where the carrier leaves its orbital on the defect, the difference of the two curves is extended as a straight line. Levels have Kumagai and Oba's correction (Phys. Rev. B 89, 195205), and count from that method's own band edges. The ions beyond the cell are added, as a second vibration that a point charge displaces, to the relaxation energies, Huang–Rhys factors, light, barriers and cross-sections. Cross-sections follow Alkauskas, Yan and Van de Walle (Phys. Rev. B 90, 075202), on each method's anharmonic curves. All take HSE06's electron–phonon coupling with the bands within 26 meV of the edge, uncorrected for the cell's charge, and a point charge's Sommerfeld factor at HSE06's harmonic mean mass. That analysis is by our own code. There is no spin–orbit coupling, dispersion term, vibrational entropy or narrowing of the gap by vibrations.", "lab_check": {"result": "This kind missed most of the marks that were set before it was compared with measurements. Only its levels passed. The figures are HSE06's, mostly for Si, Ge and GaN, and no gate oxide or silicon nitride was checked.", "levels": "Passed in HSE06 and DD-r²SCAN, and missed in the other two. 55 of 57 were found, and missed by 0.13 eV on average (10% of the gap), and by up to 0.67. DD-r²SCAN's missed by 0.13, HISS's by 0.18 and r²SCAN's by 0.28. Differences within a host missed by 0.14 eV, which is 90% of their mean size, though those over 0.2 eV had the right sign in 93% of pairs. The only three in oxides (Ga₂O₃ and ZnO) were all about 0.4 eV too shallow (34 to 71% of their depth). HSE06's gaps of GaN and AlN are 8% too narrow, and the other hybrids' 5 to 16% too wide. Oxides' gaps may be further off.", "relaxation_energies": "Missed. 20 were too large by 0.17 eV on average (53% of the measured mean), as an offset and not a factor, and the other hybrids' were larger still. In GaN about 0.07 eV of that comes from how the measured ones are defined. Changes within a host were good to 28%, and those over 0.1 eV had the right sign in 96% of pairs. Ten phonon energies were 37% too low, largely as they leave out the ions beyond the cell.", "light": "Missed. All 16 energies were too low, by 0.45 eV on average (17%; DD-r²SCAN's missed by 12% and HISS's by 11%) and by up to 1.3 in ZnO, though changes over 0.2 eV within a host all had the right sign. Ten widths in GaN were within 11% on average, but their order was unreliable.", "cross_sections": "Missed badly. 30 of 44 got a value. The 16 that release under three times their relaxation energy were off by a median factor of 10, and by up to 10⁵. The other 14 were off by a median factor of about 6,000, and by up to 10¹⁰ or more, nearly all too low, as were all 7 at attractive centres.", "barriers": "Missed. The cross-sections' own had a value for only 11, which missed by 0.02 eV on average, or as much as their size. Of the 16 classical barriers on the curves, 8 were under 0.1 eV, and the rest were 0.12 to 2.3 eV. So a high barrier or a small cross-section here doesn't show that the real capture is slow."}, "known_error": "A random sample, of 69 levels of 25 defects, was repeated in HSE06 in a cell about twice as large, at one k-point. In gaps over 2 eV the levels moved by 0.3% of the gap on average, the relaxation energies by 1.5% of their mean and the barriers by 5% of theirs. In narrower gaps those were 1.3%, 7% and 27%, the last mostly in a few cases. Cross-sections typically moved under twofold, but at worst by over 10⁵ (in Ge). By the later, fuller set of those repeats, about one in nine distances between the minima, and one in seven Huang–Rhys factors, moved by 10% or more. Searching 26 crossings in all coordinates changed their barriers by about 20% of their mean, and lowered 5 by over 0.1 eV. In a small cell, VASP's HSE06 repeated 172 sums of the two relaxation energies to 0.3% of their mean in the wider gaps, and to 0.5% in the narrower. In one more it ended in another electronic state, and was 55% higher. A barrier that rests on an extended curve is rough. Searching 61 defects again, with three times the random moves, found a lower state at 7 of their 183 stable charges (4%).", "definitions": "Q is the mass-weighted distance along the straight line from the higher charge's minimum (x = 0) to the lower's (x = 1). A charge's relaxation energy is its energy at the other's structure above its own minimum. Its phonon energy is from the cell's curvature along Q about that minimum, and its Huang–Rhys factor counts the phonons in its relaxation. A barrier on the curves is the least classical energy at which the two states meet, with the carrier at its band's edge. Tunnelling or a crossing off the line can make a real activation energy far lower, and a repulsive centre's field adds to it. Marcus's is (released − λ)²/4λ, for the mean relaxation energy λ, where the two are within twofold. A capture is inverted if it releases more than the final charge's relaxation energy. Light's energies are vertical ones, between the level and that band's edge. They're given where they lie in the gap and both charges keep the carrier on the defect, and don't show that it glows. A width is at half height, for a Gaussian. It takes one vibration along the line for all those in the cell, and so is narrower than they would give wherever soft and stiff ones both take part. A cross-section is for direct capture by many phonons alone, into one final structure, and is the coefficient over √(3kT/m), with the density-of-states mass. It leaves out capture through excited or hydrogen-like states, other vibrations, Auger capture and light, so a real one can be far larger. The carrier is taken to be in its band, though many oxides trap holes by themselves. A host's atom between the sites, with an empty site beside it, has sometimes just swung aside by about 1 Å, with its bonds whole. A small v is a vacancy.", "notes_with_values_in_HSE06_unless_they_name_another_method": ["Some of these results are doubtful; see the notes after them."], "band_gap_eV": {"HSE06": 3.02, "DD-r²SCAN": 4.08, "HISS": 4.04, "r²SCAN": 1.79}, "level_above_valence_band_eV": {"HSE06": 1.91, "DD-r²SCAN": 2.41, "HISS": 2.48, "r²SCAN": 0.94}, "distance_between_the_minima_u½Å": {"HSE06": 5.19, "DD-r²SCAN": 5.2, "HISS": 5.17, "r²SCAN": 5.09}, "longest_move_of_an_atom_Å": {"HSE06": 0.41, "DD-r²SCAN": 0.4, "HISS": 0.38, "r²SCAN": 0.41}, "part_of_each_relaxation_energy_from_ions_beyond_the_cell_eV": 0.26, "states": [{"charge": 3, "net_spin_μB": 1, "structure_in_HSE06": "One N lies 0.82 Å from a 4-fold site of O, with 1 N at 1.16 Å, 3 In at 2.35 to 3.00 Å, 1 Ga at 2.46 Å and 5 O at 2.76 to 3.03 Å. One N lies between the sites, with 1 N at 1.16 Å, 1 Ga at 1.98 Å and 2 Zn at 2.49 to 2.57 Å. A 4-fold site of O is empty, 2.24 Å from the N and 1.08 Å from the N. Those two atoms are 1.16 Å apart. Of the host's other atoms, these have drawn together: In–O from 3.38 to 2.40 Å.", "relaxation_energy_eV": {"HSE06": 1.53, "DD-r²SCAN": 1.64, "HISS": 1.74, "r²SCAN": 1.26}, "phonon_energy_meV": {"HSE06": 22, "DD-r²SCAN": 23, "HISS": 23, "r²SCAN": 22}, "Huang_Rhys_factor": {"HSE06": 61.0, "DD-r²SCAN": 64.0, "HISS": 68.0, "r²SCAN": 50.0}}, {"charge": 2, "net_spin_μB": 2, "structure_in_HSE06": "One N lies 0.95 Å from a 4-fold site of O, with 1 N at 1.28 Å, 1 Ga at 2.19 Å, 1 In at 2.24 Å and 2 O at 2.79 to 2.81 Å. One N lies 0.78 Å from a 4-fold site of O, with 1 N at 1.28 Å, 1 Ga at 1.94 Å and 2 Zn at 2.14 to 2.15 Å. Those two atoms are 1.28 Å apart.", "relaxation_is_a_rough_one_from_an_extended_curve_in": "HSE06 and r²SCAN", "relaxation_energy_eV": {"HSE06": 1.5, "DD-r²SCAN": 1.57, "HISS": 1.64, "r²SCAN": 1.2}, "phonon_energy_meV": {"HSE06": 23, "DD-r²SCAN": 23, "HISS": 24, "r²SCAN": 22}, "Huang_Rhys_factor": {"HSE06": 58.0, "DD-r²SCAN": 60.0, "HISS": 61.0, "r²SCAN": 47.0}}], "electron_capture": {"reaction": "N_O–N_O(+3) + e⁻ → N_O–N_O(+2)", "centre": "attractive", "energy_released_eV": {"HSE06": 1.11, "DD-r²SCAN": 1.67, "HISS": 1.56, "r²SCAN": 0.85}, "barrier_rests_on_an_extended_curve_in": "HSE06, DD-r²SCAN and r²SCAN", "barrier_on_the_curves_eV": {"HSE06": 0.03, "DD-r²SCAN": 0.0, "HISS": 0.0, "r²SCAN": 0.04}, "Marcus's_barrier_eV": {"HSE06": 0.03, "DD-r²SCAN": 0.0, "HISS": 0.0, "r²SCAN": 0.03}, "emitted_light_eV": {"DD-r²SCAN": 0.1}, "absorbed_light_that_frees_the_carrier_eV": {"HSE06": 2.64, "DD-r²SCAN": 3.32, "HISS": 3.3}, "doubts_on_the_cross_section": "The coupling along the line is very weak, as it is where symmetry forbids it, so other vibrations, or a band just past the edge, may carry the capture. An attractive centre often captures much faster through its hydrogen-like states.", "direct_multiphonon_cross_section_at_300_K_cm²": {"HSE06": 1.7e-16, "DD-r²SCAN": 6.2e-16, "HISS": 5.4e-16, "r²SCAN": 1.8e-16}, "its_range_among_the_hybrids_in_decades": 0.6, "in_HSE06": {"coupling_eV_per_u½Å": 0.001, "coupling_taken_at": "N_O–N_O(+2)", "Sommerfeld_factor_at_300_K": 21.0, "coefficient_at_300_K_cm³_per_s": 3.9e-09, "cross_section_cm²": {"150 K": 2.4e-16, "450 K": 1.3e-16}, "its_activation_energy_near_300_K_eV": -0.02}}, "hole_capture": {"reaction": "N_O–N_O(+2) + h⁺ → N_O–N_O(+3)", "centre": "repulsive", "energy_released_eV": {"HSE06": 1.91, "DD-r²SCAN": 2.41, "HISS": 2.48, "r²SCAN": 0.94}, "barrier_on_the_curves_eV": {"HSE06": 0.03, "r²SCAN": 0.03}, "Marcus's_barrier_eV": {"HSE06": 0.03, "DD-r²SCAN": 0.1, "HISS": 0.09, "r²SCAN": 0.02}, "emitted_light_eV": {"HSE06": 0.38, "DD-r²SCAN": 0.76, "HISS": 0.74}, "its_width_at_0_K_eV": {"DD-r²SCAN": 0.49, "HISS": 0.51}, "absorbed_light_that_frees_the_carrier_eV": {"DD-r²SCAN": 3.98}, "doubts_on_the_cross_section": "In HSE06 and r²SCAN the curves cross close to the minimum at which the coupling was taken, where a coupling that is linear in the move vanishes, so the cross-section may be off tenfold or more, mostly by being too small. A point charge overstates the repulsion of so heavy or weakly screened a carrier.", "direct_multiphonon_cross_section_at_300_K_cm²": {"HSE06": 2.3e-23, "DD-r²SCAN": 3.7e-24, "HISS": 5.7e-24, "r²SCAN": 3.6e-23}, "its_range_among_the_hybrids_in_decades": 0.8, "in_HSE06": {"coupling_eV_per_u½Å": 0.0064, "coupling_taken_at": "N_O–N_O(+2)", "Sommerfeld_factor_at_300_K": 1.3e-06, "coefficient_at_300_K_cm³_per_s": 1.9e-16, "cross_section_cm²": {"150 K": "under 1e-24", "450 K": 2.1e-22}, "its_activation_energy_near_300_K_eV": 0.15}}, "agreement_between_methods": {"the_level_lies": {"in the gap's upper half": "HSE06, DD-r²SCAN, HISS and r²SCAN"}, "the_lower_barrier_on_the_curves_is": {"neither, within 0.05 eV or both too high": "HSE06 and r²SCAN", "the electron's": "DD-r²SCAN and HISS"}, "the_electron's_capture_is": {"not inverted": "HSE06, HISS and r²SCAN", "inverted": "DD-r²SCAN"}, "the_hole's_capture_is": {"inverted": "HSE06, DD-r²SCAN and HISS", "not inverted": "r²SCAN"}, "range_of_λ_among_the_hybrids_as_percent_of_its_mean": 11}, "atoms_in_HSE06": {"orbital_that_takes_the_carrier": "By Löwdin's projections at x = 0.5 and one k-point, which can make like atoms differ, it has 44% on N1 (mostly p) and 37% on N2 (mostly p), and 0% on the half of the atoms that is furthest from the defect.", "bonds_and_near_distances_that_change_most_Å_from_+3_to_+2": ["In1–O6 2.404 → 3.038", "O6–Ga3 2.803 → 2.242", "Zn2–N2 2.572 → 2.147", "Zn1–N2 2.489 → 2.145", "Ga1–N1 2.464 → 2.189", "N1–N2 1.164 → 1.284"], "columns": "atom | place at x = 0, in Å from the defect's middle | move to x = 1, in Å | moments at x = 0 and 1, in μB | Bader charges likewise", "nearest_atoms": ["N1 | 0.46 0.25 -1.00 | -0.05 -0.04 0.17 | 0.44 0.95 | -0.26 -0.55", "N2 | 0.03 0.04 0.06 | -0.22 -0.17 0.19 | 0.28 0.55 | -0.45 -0.79", "Ga1 | 1.46 0.83 1.17 | -0.14 -0.09 -0.09 | 0.07 0.08 | 1.92 1.93", "Zn1 | -2.35 0.70 0.42 | 0.16 -0.05 0.03 | 0.03 0.07 | 1.34 1.34", "Zn2 | -0.56 -2.43 0.44 | 0.04 0.20 0.02 | 0.02 0.07 | 1.34 1.34", "In1 | -0.73 -0.43 -2.91 | 0.03 0.02 0.23 | 0.04 0.07 | 1.98 1.97", "Ga2 | -0.52 -0.33 3.38 | 0.00 0.01 0.02 | 0.00 0.01 | 1.96 1.96", "O1 | -1.99 0.61 2.73 | -0.01 0.01 0.07 | 0.00 0.01 | -1.33 -1.33", "O2 | -0.46 -2.06 2.74 | 0.00 -0.01 0.07 | 0.00 0.01 | -1.32 -1.33", "O3 | 1.07 0.60 2.95 | -0.01 -0.01 -0.02 | 0.01 0.02 | -1.33 -1.34", "O4 | -0.64 -2.24 -1.49 | 0.00 -0.05 -0.02 | 0.02 0.03 | -1.30 -1.30", "O5 | -2.25 0.56 -1.52 | -0.04 0.03 -0.01 | 0.02 0.02 | -1.29 -1.30", "O6 | -0.66 -0.39 -5.31 | 0.04 0.02 -0.41 | 0.00 0.00 | -1.34 -1.35", "Ga3 | -0.59 -0.34 -8.11 | 0.00 0.00 0.15 | 0.00 0.00 | 1.97 1.99"]}, "curves_in_HSE06": {"columns": "x | Q in u½Å | the cell's energy in eV above its own minimum, of N_O–N_O(+3) | of N_O–N_O(+2). Brackets mark a point that the curve leaves out, as one charge's electrons are changing their state there or before it, and a dash one that wasn't obtained.", "points": ["-0.97 | -5.01 | 2.690 | –", "-0.78 | -4.03 | 1.473 | –", "-0.56 | -2.91 | 0.656 | –", "-0.32 | -1.64 | 0.181 | (1.340)", "0.00 | 0.00 | 0.000 | (1.107)", "0.25 | 1.30 | 0.090 | 0.725", "0.50 | 2.59 | 0.339 | 0.345", "0.75 | 3.89 | 0.732 | 0.094", "1.00 | 5.19 | 1.273 | 0.000", "1.31 | 6.81 | 2.191 | 0.191", "1.54 | 7.98 | (3.050) | 0.648", "1.75 | 9.09 | – | 1.459", "1.95 | 10.11 | – | 2.672"]}, "host_crystal": {"primitive_cell_Å": ["6.6346 0.0248 0.0275", "-1.6479 2.8543 0.0000", "1.6985 0.9806 8.6074"], "supercell_matrix": [[-2, -3, 1], [0, 3, -1], [-1, -3, -1]], "nearest_image_Å": 13.2, "means_over_directions_in_r²SCAN": {"optical_permittivity": 4.05, "static_permittivity": 11.9, "mean_longitudinal_optical_phonon_meV": 70}, "masses_of_one_band_and_valley_in_HSE06": {"electron": {"density_of_states": 0.25, "harmonic_mean": 0.25}, "hole": {"density_of_states": 2.1, "harmonic_mean": 1.7}}}, "notes_on_the_results": {"notes_with_values_in_HSE06_unless_they_name_another_method": ["In N_O–N_O(+3), N has left its site.", "This N_O–N_O(+2) lies 0.02 eV above the lowest that was found at that charge, which lies on site 1 of O's 4 kinds (2 Ga and 2 Zn at a mean 1.99 Å in the crystal) and site 4 of O's 4 kinds (3 In and 1 Zn at a mean 2.12 Å in the crystal). The level between the two charges' lowest states, which needs a change of site, is at 1.89 eV from the valence band's edge.", "In the search for starts N_O–N_O(+2) had another spin within 0.1 eV, so its spin is undecided.", "In HSE06, DD-r²SCAN, HISS and r²SCAN the charge correction of N_O–N_O(+3) is large or fits poorly, so the level is less sure."]}, "run_times": ["HSE06 relaxation and search for lower electronic states in our DFT code, 3 runs (168 atoms): 27 to 58 s each on one H100.", "HSE06 in our DFT code: both charges' relaxations, the points of both curves, and the searches for lower electronic states (168 atoms): 265 s on one H100.", "HSE06 relaxation of the perfect supercell, and band edges in the primitive cell, in our DFT code (168 atoms): 20 s on one H200.", "HSE06 electron–phonon couplings with the band edges in our DFT code (168 atoms): 120 s on one H100.", "DD-r²SCAN in our DFT code: both charges' relaxations, the points of both curves, and the searches for lower electronic states (168 atoms): 364 s on one H100.", "DD-r²SCAN relaxation of the perfect supercell, and band edges in the primitive cell, in our DFT code (168 atoms): 27 s on one H200.", "HISS in our DFT code: both charges' relaxations, the points of both curves, and the searches for lower electronic states (168 atoms): 381 s on one H100.", "HISS relaxation of the perfect supercell, and band edges in the primitive cell, in our DFT code (168 atoms): 41 s on one H200.", "r²SCAN in our DFT code: both charges' relaxations, the points of both curves, and the searches for lower electronic states (168 atoms): 1,431 s on 32 vCPUs (AMD EPYC 9755).", "r²SCAN relaxation of the perfect supercell, and band edges in the primitive cell, in our DFT code (168 atoms): 18 s on 32 vCPUs (AMD EPYC)."]}